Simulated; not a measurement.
{"material": "HfO2 with Ga on 12.5% of the cation sites and Nb on 12.5% of the cation sites, stress-free", "series": ["Fluorite oxides with 4 Ga on cation sites and 4 Nb on cation sites, in a cell of 32 formula units, stress-free: the host changes", "HfO2 with 4 X on cation sites and 4 Nb on cation sites, in a cell of 32 formula units, stress-free: the element X changes", "HfO2 with n Ga on cation sites and n Nb on cation sites, in a cell of 32 formula units, stress-free: the number n changes"], "method": "Plane-wave PAW DFT in our DFT code, with static nuclei, in a neutral periodic cell of 32 formula units, Hf24Ga4Nb4O64. Structures were searched with the learned potential PET-MAD, which also proposed the steps, and relaxed on r²SCAN+rVV10's forces at the k-point (¼, ¼, ¼). Values in r²SCAN, PBEsol and LDA are each relaxed again in that functional, on its own lattice, and HSE06's are single points on the r²SCAN+rVV10 structures. Energies, gaps and charges are taken on four k-points that include Γ, after a search for lower electronic states, which also tries spin in the main method, and in the others if the gap is narrow. A gap is between the last filled and the first empty level there, a defect's included. The smooth cutoff is centred at 570 eV, or 510 eV in HSE06. The cell's edges are free and its angles held, but for the monoclinic phase's own. The polar phase's long axis is a, its polar and spacer layers alternate along b, and its polar axis is c. Space groups are those of the pure oxides. Each phase was tested for a plateau by relaxing its atoms further, towards 0.001 eV/Å, and then its cell if they moved, and any fall of over 0.5 meV per formula unit was kept. The cations are in one fixed quasi-random arrangement. Coordinations are Hoppe's effective ones, with their weighted bond lengths. The search for the tetragonal phase leans against forms in which Hf and Zr lose their eighth bond, and of two searches for a sevenfold phase, one that keeps it whole is preferred to one that half collapses. Two cells' levels are lined up by the mean electrostatic potential at their O atoms. There is no vibrational, surface or interface energy.", "known_errors": ["The checks against measurements give mean differences, for r²SCAN+rVV10 unless another method is named. Our marks were set beforehand. A value's is in brackets, and changes between compositions or stresses have to be within 50% of their size, with 80% going the right way.", "The polar phase's lattice constants, against measured ones of HfO2 with Ce, Y or Zr and of ZrO2: 0.6% off on 16 values (mark 1%). This met our marks.", "The HSE06 gap, against a film of Hf0.5Zr0.5O2: 6% too high on 1 value (mark 10%). This met our marks.", "The tetragonal phase's energy over the monoclinic's at 0 K, against the heats of that change in hot HfO2 and ZrO2: 28% too high on 2 values (mark 30%); the change is 98% off. This missed our marks.", "Whether the dopants with which one lab found a high remanent polarisation (Y, La, Sr, Ba, Nd, Sm and Er) favour polar over monoclinic HfO2, at 6.25%, more than those with a low one (Al, Ga, In, Mg, Co and Ni): 42 of 42 pairs go the right way. This met our marks. The order within either group wasn't tested.", "Which way HfO2's phases move with more Y, Sr, Ba, Mg or Ce, against experiment: 5 of 6 go the right way. This met our marks. The wrong one is Mg's.", "Other dopants weren't checked, nor the effects of vacancies or strain.", "VASP's r²SCAN+rVV10 differs by 6% on 23 energies (of 36 meV per formula unit on average).", "In undoped crystals, on 33 energies (of 47 meV per formula unit on average), the differences from the RPA are 6% for r²SCAN+rVV10, 33% for r²SCAN, 13% for PBEsol, 35% for LDA and 50% for HSE06.", "A doped cell's stress-free phases are searched twice, the second time harder. So a lower form may remain.", "Another quasi-random arrangement of the dopants changed 84 energies between phases by 24% on average, and 28 meV per formula unit at most."], "doubts": ["Some of these results are doubtful; see the notes after them."], "energy_over_the_polar_phase_meV_per_formula_unit": {"monoclinic (P2₁/c)": {"r²SCAN+rVV10": -45.6, "r²SCAN": -58.2, "PBEsol": -59.2, "LDA": -51.8, "HSE06": -67.6, "methods_agree_on_the_sign": "yes"}, "antipolar orthorhombic (Pbca)": {"r²SCAN+rVV10": 10.0, "r²SCAN": 21.3, "PBEsol": 10.5, "LDA": 4.3, "HSE06": 26.7, "methods_agree_on_the_sign": "yes"}, "tetragonal (P4₂/nmc)": {"r²SCAN+rVV10": -1.5, "r²SCAN": -6.5, "PBEsol": 1.0, "LDA": -1.8, "HSE06": -11.9, "methods_agree_on_the_sign": "too close to tell"}, "non-polar orthorhombic (Pbcn)": {"r²SCAN+rVV10": 4.9, "r²SCAN": -29.4, "PBEsol": 7.7, "LDA": 56.8, "HSE06": -52.4, "methods_agree_on_the_sign": "no"}}, "lowest_of_these": {"r²SCAN+rVV10": "monoclinic", "r²SCAN": "monoclinic", "PBEsol": "monoclinic", "LDA": "monoclinic", "HSE06": "monoclinic"}, "r²SCAN+rVV10_over_the_polar_phase_in_two_other_quasi_random_arrangements_searched_once_meV_per_formula_unit": [{"monoclinic": -41.6, "antipolar": 5.0, "tetragonal": -6.9, "Pbcn": -2.5}, {"monoclinic": -39.9, "antipolar": 16.5, "Pbcn": 4.8}], "changes": {"from": "HfO2, stress-free", "the monoclinic (P2₁/c) phase's energy over the polar phase's, in meV per formula unit": {"r²SCAN+rVV10": -1.4, "r²SCAN": 3.5, "PBEsol": 1.6, "LDA": -2.2, "HSE06": 1.7, "methods_agree_on_the_sign": "no"}, "the antipolar orthorhombic (Pbca) phase's energy over the polar phase's, in meV per formula unit": {"r²SCAN+rVV10": 29.8, "r²SCAN": 37.3, "PBEsol": 27.2, "LDA": 22.9, "HSE06": 40.1, "methods_agree_on_the_sign": "yes"}, "the tetragonal (P4₂/nmc) phase's energy over the polar phase's, in meV per formula unit": {"r²SCAN+rVV10": -82.8, "r²SCAN": -89.2, "PBEsol": -74.3, "LDA": -70.1, "HSE06": -89.1, "methods_agree_on_the_sign": "yes"}, "the non-polar orthorhombic (Pbcn) phase's energy over the polar phase's, in meV per formula unit": {"r²SCAN+rVV10": -61.0, "r²SCAN": -49.8, "PBEsol": -54.9, "LDA": -66.2, "HSE06": -48.3, "methods_agree_on_the_sign": "yes"}, "the polar phase's gap, in eV": {"r²SCAN+rVV10": -1.58, "r²SCAN": -1.5, "PBEsol": -1.38, "LDA": -1.39, "HSE06": -1.61, "methods_agree_on_the_sign": "yes"}, "the polar phase's last filled and first empty levels, in eV": {"HSE06": [0.24, -1.38]}}, "phases": {"polar orthorhombic (Pca2₁)": {"search": "PET-MAD relaxed 51 starts, of which 27 kept this phase, and r²SCAN+rVV10 refined 5.", "r²SCAN+rVV10": {"a_b_c_A": [5.257, 4.961, 5.011], "volume_per_cation_site_A3": 32.67, "by_element": {"Ga": {"coordination": 5.4, "bond_A": 2.005, "bader_charge_e": 2.02}, "Hf": {"coordination": 6.5, "bond_A": 2.115, "bader_charge_e": 2.73}, "Nb": {"coordination": 6.2, "bond_A": 2.028, "bader_charge_e": 2.88}, "O": {"coordination": 3.2, "bond_A": 2.09, "bader_charge_e": -1.33}}, "mean_anion_shifts_from_fluorite_A": {"tetragonal_along_a": 0.396, "polar_along_c": 0.234, "antipolar_along_c": 0.268}, "rms_shift_from_the_pure_phase_A": 0.14}, "r²SCAN": {"a_b_c_A": [5.301, 4.974, 5.027]}, "PBEsol": {"a_b_c_A": [5.251, 4.964, 5.01]}, "LDA": {"a_b_c_A": [5.189, 4.924, 4.966]}, "gap_eV": {"r²SCAN+rVV10": 3.4, "r²SCAN": 3.48, "PBEsol": 3.0, "LDA": 2.98, "HSE06": 4.53}}, "monoclinic (P2₁/c)": {"search": "PET-MAD relaxed 51 starts, of which 51 kept this phase, and r²SCAN+rVV10 refined 3.", "r²SCAN+rVV10": {"a_b_c_A": [5.285, 5.053, 5.089], "angles_deg": [90.0, 90.0, 98.5], "volume_per_cation_site_A3": 33.6, "by_element": {"Ga": {"coordination": 5.3, "bond_A": 1.99, "bader_charge_e": 2.03}, "Hf": {"coordination": 6.6, "bond_A": 2.115, "bader_charge_e": 2.72}, "Nb": {"coordination": 6.3, "bond_A": 2.027, "bader_charge_e": 2.88}, "O": {"coordination": 3.3, "bond_A": 2.092, "bader_charge_e": -1.33}}}, "r²SCAN": {"a_b_c_A": [5.31, 5.07, 5.093], "angles_deg": [90.0, 90.0, 98.6]}, "PBEsol": {"a_b_c_A": [5.277, 5.054, 5.098], "angles_deg": [90.0, 90.0, 98.8]}, "LDA": {"a_b_c_A": [5.218, 5.008, 5.064], "angles_deg": [90.0, 90.0, 98.9]}, "gap_eV": {"r²SCAN+rVV10": 3.32, "r²SCAN": 3.37, "PBEsol": 2.88, "LDA": 2.85, "HSE06": 4.41}, "last_filled_and_first_empty_levels'_shifts_from_the_polar_phase_eV": {"HSE06": [0.01, -0.11]}}, "antipolar orthorhombic (Pbca)": {"search": "PET-MAD relaxed 51 starts, of which 51 kept this phase, and r²SCAN+rVV10 refined 5.", "r²SCAN+rVV10": {"a_b_c_A": [5.169, 4.944, 5.012], "volume_per_cation_site_A3": 32.02, "by_element": {"Ga": {"coordination": 5.8, "bond_A": 2.048, "bader_charge_e": 2.02}, "Hf": {"coordination": 6.8, "bond_A": 2.127, "bader_charge_e": 2.73}, "Nb": {"coordination": 6.6, "bond_A": 2.044, "bader_charge_e": 2.88}, "O": {"coordination": 3.4, "bond_A": 2.104, "bader_charge_e": -1.33}}}, "r²SCAN": {"a_b_c_A": [5.18, 4.96, 5.028]}, "PBEsol": {"a_b_c_A": [5.171, 4.945, 5.011]}, "LDA": {"a_b_c_A": [5.129, 4.904, 4.965]}, "gap_eV": {"r²SCAN+rVV10": 3.42, "r²SCAN": 3.41, "PBEsol": 3.01, "LDA": 3.03, "HSE06": 4.52}, "last_filled_and_first_empty_levels'_shifts_from_the_polar_phase_eV": {"HSE06": [-0.11, -0.12]}}, "tetragonal (P4₂/nmc)": {"search": "PET-MAD relaxed 67 starts, of which 64 kept this phase, and r²SCAN+rVV10 refined 5.", "r²SCAN+rVV10": {"a_b_c_A": [5.263, 5.016, 5.005], "volume_per_cation_site_A3": 33.03, "by_element": {"Ga": {"coordination": 4.5, "bond_A": 1.91, "bader_charge_e": 2.02}, "Hf": {"coordination": 6.3, "bond_A": 2.112, "bader_charge_e": 2.73}, "Nb": {"coordination": 5.3, "bond_A": 1.977, "bader_charge_e": 2.87}, "O": {"coordination": 2.9, "bond_A": 2.067, "bader_charge_e": -1.33}}, "rms_shift_from_the_pure_phase_A": 0.29, "share_of_Hf_and_Zr_with_eight_bonds_of_those_that_vacancies_allow": 0.46}, "r²SCAN": {"a_b_c_A": [5.307, 5.029, 5.012]}, "PBEsol": {"a_b_c_A": [5.254, 5.017, 5.006]}, "LDA": {"a_b_c_A": [5.14, 4.992, 4.959]}, "gap_eV": {"r²SCAN+rVV10": 3.52, "r²SCAN": 3.64, "PBEsol": 3.08, "LDA": 3.22, "HSE06": 4.63}, "last_filled_and_first_empty_levels'_shifts_from_the_polar_phase_eV": {"HSE06": [-0.21, -0.1]}}, "non-polar orthorhombic (Pbcn)": {"search": "PET-MAD relaxed 51 starts, of which 51 kept this phase, and r²SCAN+rVV10 refined 2.", "r²SCAN+rVV10": {"a_b_c_A": [5.668, 4.851, 5.131], "volume_per_cation_site_A3": 35.27, "by_element": {"Ga": {"coordination": 5.5, "bond_A": 1.999, "bader_charge_e": 2.04}, "Hf": {"coordination": 5.8, "bond_A": 2.074, "bader_charge_e": 2.73}, "Nb": {"coordination": 5.5, "bond_A": 1.977, "bader_charge_e": 2.9}, "O": {"coordination": 2.8, "bond_A": 2.05, "bader_charge_e": -1.33}}}, "r²SCAN": {"a_b_c_A": [5.701, 4.852, 5.15]}, "PBEsol": {"a_b_c_A": [5.674, 4.854, 5.13]}, "LDA": {"a_b_c_A": [5.593, 4.834, 5.075]}, "gap_eV": {"r²SCAN+rVV10": 3.71, "r²SCAN": 3.7, "PBEsol": 3.26, "LDA": 3.29, "HSE06": 4.82}, "last_filled_and_first_empty_levels'_shifts_from_the_polar_phase_eV": {"HSE06": [-0.3, -0.01]}}}, "r²SCAN+rVV10_structure_of_the_polar_phase": {"cell_A": [[10.513, 0.0, 0.0], [0.0, 9.923, 0.0], [0.0, 0.0, 10.023]], "fractional_positions": {"Ga": "0.0261 0.9971 0.0105; 0.4821 0.2581 0.2666; 0.5297 0.4952 0.5061; 0.7792 0.7607 0.0078", "Hf": "0.0156 0.0098 0.4976; 0.9893 0.2368 0.2459; 0.9848 0.2348 0.7530; 0.0126 0.5076 0.0029; 0.0103 0.5071 0.5007; 0.9829 0.7450 0.2475; 0.9780 0.7497 0.7561; 0.2414 0.0120 0.2505; 0.2306 0.0066 0.7529; 0.2685 0.2399 0.0018; 0.2677 0.2467 0.5007; 0.2273 0.5041 0.7504; 0.2674 0.7428 0.9933; 0.2614 0.7419 0.4997; 0.5144 0.0058 0.0067; 0.5133 0.0143 0.4896; 0.4840 0.2407 0.7474; 0.5138 0.5056 0.9983; 0.4834 0.7398 0.2499; 0.7361 0.0082 0.2434; 0.7295 0.0027 0.7537; 0.7656 0.2386 0.9939; 0.7638 0.2404 0.4929; 0.7622 0.7434 0.4957", "Nb": "0.2319 0.5103 0.2496; 0.4830 0.7362 0.7407; 0.7301 0.5065 0.2443; 0.7338 0.5113 0.7498", "O": "0.1469 0.1494 0.1325; 0.1158 0.1477 0.3776; 0.1366 0.1446 0.6275; 0.1062 0.1356 0.8819; 0.0671 0.4125 0.1815; 0.1829 0.4140 0.4210; 0.0648 0.4041 0.6740; 0.1803 0.4060 0.9280; 0.1426 0.6422 0.1280; 0.1041 0.6431 0.3755; 0.1357 0.6409 0.6249; 0.1049 0.6407 0.8763; 0.0721 0.9106 0.1798; 0.1829 0.9103 0.4260; 0.0671 0.9075 0.6729; 0.1789 0.9047 0.9258; 0.4009 0.1293 0.1329; 0.3652 0.1136 0.3783; 0.3851 0.1019 0.6267; 0.3602 0.1027 0.8794; 0.3145 0.3606 0.1791; 0.4339 0.3525 0.4312; 0.3176 0.3416 0.6788; 0.4320 0.3417 0.9243; 0.3876 0.6087 0.1185; 0.3426 0.6192 0.3578; 0.4013 0.6093 0.6088; 0.3572 0.6061 0.8650; 0.3263 0.8541 0.1605; 0.4276 0.8452 0.4221; 0.3153 0.8322 0.6828; 0.4344 0.8367 0.9138; 0.6517 0.1294 0.1111; 0.6124 0.1521 0.3631; 0.6343 0.1381 0.6203; 0.6055 0.1372 0.8719; 0.5710 0.4030 0.1776; 0.6864 0.4116 0.4184; 0.5729 0.4072 0.6746; 0.6829 0.4095 0.9169; 0.6449 0.6381 0.1191; 0.6047 0.6351 0.3753; 0.6437 0.6401 0.6275; 0.5928 0.6308 0.8581; 0.5686 0.9055 0.1805; 0.6794 0.9117 0.4259; 0.5609 0.8938 0.6709; 0.6795 0.8973 0.9266; 0.9002 0.1091 0.1092; 0.8656 0.1063 0.3664; 0.8857 0.1123 0.6169; 0.8489 0.1193 0.8588; 0.8158 0.3482 0.1796; 0.9326 0.3389 0.4271; 0.8120 0.3537 0.6766; 0.9306 0.3474 0.9250; 0.8862 0.6031 0.1270; 0.8538 0.6031 0.3706; 0.8837 0.6056 0.6285; 0.8420 0.6212 0.8756; 0.8177 0.8395 0.1780; 0.9301 0.8402 0.4263; 0.8166 0.8446 0.6705; 0.9321 0.8537 0.9293"}}, "notes_on_the_results": {"doubts": ["The cell that is listed as tetragonal is so only on average. It has distorted with the cell's own period, and only 46% of the Hf and Zr that could have eight bonds keep them. An undistorted tetragonal phase would lie higher."]}, "run_times": ["one phase's search with PET-MAD, and its r²SCAN+rVV10 relaxations in our DFT code, 20 runs (96 atoms): 162 to 800 s each on 8 vCPUs (AMD EPYC, Intel Xeon).", "tighter r²SCAN+rVV10 relaxations of the phases in our DFT code, 14 runs (96 atoms): 61 to 679 s each on 8 vCPUs (AMD EPYC, Intel Xeon).", "r²SCAN+rVV10 single points in our DFT code, with a search for lower electronic states and Bader charges (96 atoms): 2,823 s on 8 vCPUs (Intel Xeon).", "the phases, bands and saddle relaxed again in r²SCAN, in our DFT code, with steps from PET-MAD (96 atoms): 4,657 s on 8 vCPUs (Intel Xeon).", "tighter r²SCAN relaxations of the phases in our DFT code (96 atoms): 952 s on 8 vCPUs (Intel Xeon).", "r²SCAN single points in our DFT code, with a search for lower electronic states (96 atoms): 2,403 s on 8 vCPUs (Intel Xeon).", "the phases, bands and saddle relaxed again in PBEsol, in our DFT code, with steps from PET-MAD (96 atoms): 1,604 s on 8 vCPUs (Intel Xeon).", "tighter PBEsol relaxations of the phases in our DFT code (96 atoms): 635 s on 8 vCPUs (Intel Xeon).", "PBEsol single points in our DFT code, with a search for lower electronic states (96 atoms): 334 s on 8 vCPUs (Intel Xeon).", "the phases, bands and saddle relaxed again in LDA, in our DFT code, with steps from PET-MAD (96 atoms): 4,270 s on 8 vCPUs (Intel Xeon).", "tighter LDA relaxations of the phases in our DFT code (96 atoms): 493 s on 8 vCPUs (Intel Xeon).", "LDA single points in our DFT code, with a search for lower electronic states (96 atoms): 171 s on 8 vCPUs (Intel Xeon).", "HSE06 single points in our DFT code, with a search for lower electronic states (96 atoms): 2,229 s on 16 vCPUs (AMD EPYC).", "r²SCAN+rVV10 single points in our DFT code, with a search for lower electronic states, 3 runs (96 atoms): 172 to 232 s each on 16 vCPUs (AMD EPYC, Intel Xeon, Intel Xeon Platinum 8488C).", "HSE06 single points in our DFT code, with a search for lower electronic states, 3 runs (96 atoms): 19 to 101 s each on one H100."]}